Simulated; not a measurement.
{"formula": "RhP2", "space_group": "P2_1/c", "property": "pair of antisites", "of": {"defect": "P and Rh on each other's sites", "charge": 0}, "method": {"name": "r²SCAN supercell, relaxed in a fixed cell", "program": "dft", "known_error": "It wasn't checked against measurement; in our tests larger cells changed it by up to 0.52 eV, and may change it by more where the two atoms aren't neighbours or leave their sites."}, "notes": ["Two nearby atoms of unlike elements, from among P and Rh, were exchanged in a supercell of 72 atoms that repeats every 10.9 Å, and all atoms were relaxed in the fixed cell.", "Only the neutral defect was calculated, though in a crystal with a gap a charged one may cost less.", "An element's sites are numbered in the order in which the structure lists them."], "caution": "The crystal's structure or ground state is in some doubt; see the notes after the results.", "structure": {"cell": {"a": 5.766, "b": 5.81, "c": 5.858, "beta": 112.47}, "sites": [["Rh", "4e", 0.2278, 0.0016, 0.2105], ["P", "4e", 0.1656, 0.1226, 0.813], ["P", "4e", 0.3398, 0.6198, 0.1335]], "relaxed_in": "r²SCAN", "starting_structure": "a calculated one from the Materials Project"}, "values": {"energy_to_exchange_two_nearby_atoms_eV": 3.92}, "ground_state": {"method": "r²SCAN", "program": "dft", "energy_above_hull_meV_per_atom": 0, "magnetic_order": "none"}, "notes_on_the_results": {"notes": ["The cheapest pair is P2–Rh (2.41 Å), whose exchange takes 3.92 eV.", "The mean distance to the atoms that were nearest to each site goes from 2.36 to 2.62 Å with Rh on P2's site (2 Rh and 2 P, which end at 2.15 to 3.17 Å) and from 2.37 to 2.43 Å with P on Rh's site (5 P and 1 Rh, which end at 2.14 to 2.97 Å). Those atoms are each site's nearest before the swap, and needn't be so afterwards. The distances that shorten by 0.4 Å or more, to under 3.6 Å, are 1 P–Rh from 3.08 to 2.24 Å, 1 P–Rh from 3.30 to 2.51 Å, 1 Rh–Rh from 3.82 to 3.13 Å, 1 P–Rh from 3.41 to 2.89 Å, 1 P–Rh from 4.17 to 3.53 Å and 1 P–P from 3.71 to 3.22 Å. In all, 1 P and 1 Rh move by 0.7 to 1.0 Å.", "The crystal's gap in r²SCAN is 0.45 eV, and the swap leaves no level deep in it, and no free electrons or holes.", "A learned potential (PET-OMat) gave DFT its first guesses, and found no other low minimum by pushing the atoms around this pair, leaving aside any in which it goes back. Also relaxed: P2–Rh (2.40 Å), 0.14 eV higher. A further pair was relaxed only with that potential, which puts P1–Rh (2.32 Å) higher, though it can misrank them. The relaxation kept any symmetry that the pair has, which may be all that stops its atoms from going back.", "The remaining notes are on the crystal's structure and ground state.", "In r²SCAN, a gap as narrow as this crystal's is often half the real one, or less."]}, "run_times": {"this_property": ["The learned potential PET-OMat, relaxations of a supercell with an antisite pair (72 atoms, 3 defect positions): 32 s on 16 vCPUs (Intel Xeon).", "r²SCAN relaxation in a fixed cell, 3 runs (72 atoms, 12 k-points): from 41 s (5 steps) to 59 s (7 steps) on 16 vCPUs (AMD EPYC), summing to 2.6 min.", "r²SCAN single point, 7 runs: from 10 s (12 atoms, 288 k-points) to 94 s (72 atoms, 48 k-points) on 16 vCPUs (AMD EPYC), summing to 6.8 min.", "r²SCAN single point (12 atoms, 72 k-points): 8 s on 4 vCPUs (AMD EPYC).", "Together these used 2.7 vCPU-hours.", "Its runs, timed or not, include those on the perfect crystal."]}}